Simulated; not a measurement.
{"formula": "Gd2MgIrO6", "space_group": "P2_1/c", "property": "electric field gradients and quadrupole couplings", "method": {"name": "r²SCAN", "program": "dft", "known_error": "These runs use the DFT code's usual PAW data, as the ground state did."}, "notes": ["The gradients are for atoms at rest. Vzz is the tensor's principal value of largest size. A coupling is the size of eQVzz/h, for the isotope's tabulated quadrupole moment Q (Stone, IAEA, INDC(NDS)-0833, 2021). A site's number counts its element's sites in the structure's order.", "Spin–orbit coupling is left out, which can move the gradients at and beside Gd and Ir. In our tests it moved some heavy elements' by next to nothing, and Bi's in Bi₂Se₃ by over half.", "The gradient at Gd is less sure than the known error says: in our tests on three metals, Gd's was 0.4 to 1.6 times the measured one.", "The gradients are those of the magnetic state, whose order, uneven filling of the orbitals or slight distortion can give a site a gradient or an asymmetry that the structure's symmetry forbids. Where it makes a site's atoms differ, the largest is given. An NQR line leaves out the hyperfine field of that order, which would split it.", "The gradient at Ir depends on how its open d shell is filled, which spin–orbit coupling, left out here, can change. In our tests on four salts of Fe with nearly degenerate d orbitals, the splittings were mostly 1.6 to 3 times too large.", "The remaining notes are on the crystal's structure and ground state.", "The magnetic orders were compared without spin–orbit coupling, which is strong on Ir, and can change which is lowest.", "r²SCAN can choose the wrong magnetic order, or give one to a crystal that really has none."], "caution": "The crystal's structure or ground state is in some doubt; see the notes after the results.", "values": {"sites": {"Gd": {"Vzz_1e21_V_per_m2": -12.8, "asymmetry": 0.28, "isotope": "155Gd", "quadrupole_coupling_size_MHz": 392, "highest_NQR_line_MHz": 198}, "Mg": {"Vzz_1e21_V_per_m2": 0.76, "asymmetry": 0.4, "isotope": "25Mg", "quadrupole_coupling_size_MHz": 3.67, "highest_NQR_line_MHz": 1.07}, "Ir": {"Vzz_1e21_V_per_m2": -28.5, "asymmetry": 0.2, "Vzz_axis": "towards a neighbouring O", "isotope": "191Ir", "quadrupole_coupling_size_MHz": 561, "highest_NQR_line_MHz": 283}, "O1": {"Vzz_1e21_V_per_m2": 7.42, "asymmetry": 0.32, "isotope": "17O", "quadrupole_coupling_size_MHz": 4.59, "highest_NQR_line_MHz": 1.35}, "O2": {"Vzz_1e21_V_per_m2": 8.62, "asymmetry": 0.33, "isotope": "17O", "quadrupole_coupling_size_MHz": 5.34, "highest_NQR_line_MHz": 1.57}, "O3": {"Vzz_1e21_V_per_m2": 7.95, "asymmetry": 0.41, "isotope": "17O", "quadrupole_coupling_size_MHz": 4.92, "highest_NQR_line_MHz": 1.43}}}, "structure": {"cell": {"a": 5.354, "b": 5.706, "c": 9.354, "beta": 125.04}, "sites": [["Gd", "4e", 0.2704, 0.0707, 0.7475], ["Mg", "2a", 0, 0, 0], ["Ir", "2d", 0.5, 0, 0.5], ["O", "4e", 0.1426, 0.0354, 0.2529], ["O", "4e", 0.2466, 0.6988, 0.0569], ["O", "4e", 0.3719, 0.2024, 0.0562]], "relaxed_in": "r²SCAN", "starting_structure": "a calculated one from the Materials Project"}, "ground_state": {"method": "r²SCAN", "program": "dft", "energy_above_hull_meV_per_atom": 13, "magnetic_order": "ferrimagnetic", "kind_of_order_is_decided_in_this_method": false}, "notes_on_the_results": {"notes": ["By Löwdin's projections in the DFT code, Ir's d orbitals hold 7.03 electrons, and dxy + dx²−y² − (dxz + dyz)/2 − dz² is −0.51, with z along the axis of Vzz. These counts move charge from anions to cations, so they compare only between sites with like neighbours, and to about 0.03 electron. A positive imbalance makes Vzz more positive, but uneven p orbitals, which aren't counted, often outweigh it.", "The gradient at Ir is less sure than the known error says.", "The remaining notes are on the crystal's structure and ground state.", "The magnetic order is undecided, since the lowest states are too close to rank with confidence.", "The gap depends on the order: in r²SCAN and on the same k-points, another state, with opposed spins and no net moment, has a gap that is 0.19 eV wider.", "Without a U, the gap in r²SCAN of a compound with moments on an open d shell can be several times too narrow.", "We don't give the band gap with spin–orbit coupling, which is in doubt."]}, "run_times": {"this_property": ["r²SCAN single point with electric field gradients (20 atoms, 192 k-points, spin-polarised): 5.6 min on 4 vCPUs (Intel Xeon).", "r²SCAN single point (20 atoms, 192 k-points, spin-polarised): 69 s on 16 vCPUs (AMD EPYC).", "Together these used 41 vCPU-minutes."]}}